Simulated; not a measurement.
{"formula": "C3H11ClNOP", "space_group": "P-1", "property": "effective masses", "method": {"name": "r²SCAN+rVV10 without spin–orbit coupling or phonons, as the bare bands' conductivity masses, averaged over each edge's carriers at 300 K", "program": "The DFT code and BoltzTraP2 26.3.1"}, "notes": ["A carrier's mass is the harmonic mean over directions.", "The distance to the next band is the least at one k-point, among the states within 0.1 eV of the edge.", "Coordinates of k are in the reciprocal axes of the conventional cell.", "The remaining notes are on the crystal's structure and ground state.", "In a crystal of molecules, the gap in r²SCAN+rVV10 was typically 35 to 45% narrower than by G₀W₀ in our tests."], "caution": "Some of these results are doubtful; see the notes after them.", "values": {"electron_mass_mₑ": 0.69, "electron_masses_by_direction_mₑ": {"at 18° from [101]": 0.53, "at 23° from the normal to the bc plane": 0.69, "at 16° from b": 0.99}, "electron_density_of_states_mass_mₑ": 0.69, "effective_density_of_conduction_states_at_300_K_per_cm3": 1.4e+19, "conduction_bottom_at": "Γ", "distance_to_the_next_conduction_band_eV": 1.14, "hole_mass_mₑ": 18, "hole_masses_by_direction_mₑ": {"at 20° from b": 11, "at 21° from the normal to the bc plane": 23, "at 7° from the normal to the ab plane": 36}, "hole_density_of_states_mass_mₑ": 20, "effective_density_of_valence_states_at_300_K_per_cm3": 2.3e+21, "valence_top_at": "near k = (0.23, 0.05, −0.48)", "distance_to_the_next_valence_band_eV": 0.0}, "structure": {"cell": {"a": 5.322, "b": 7.568, "c": 8.68, "alpha": 84, "beta": 87.79, "gamma": 88.38}, "sites": [["C", "2i", 0.1569, 0.2961, 0.1062], ["C", "2i", 0.1676, 0.5372, 0.6733], ["C", "2i", 0.2629, 0.8875, 0.7387], ["H", "2i", 0.0205, 0.1081, 0.7773], ["H", "2i", 0.0237, 0.3363, 0.0156], ["H", "2i", 0.0271, 0.435, 0.6721], ["H", "2i", 0.1616, 0.1204, 0.6004], ["H", "2i", 0.2529, 0.1727, 0.0801], ["H", "2i", 0.2683, 0.5556, 0.561], ["H", "2i", 0.295, 0.3994, 0.1103], ["H", "2i", 0.3018, 0.4951, 0.763], ["H", "2i", 0.333, 0.1492, 0.7565], ["H", "2i", 0.3281, 0.8547, 0.8566], ["H", "2i", 0.4199, 0.8659, 0.6573], ["P", "2i", 0.0071, 0.7403, 0.7101], ["O", "2i", 0.1632, 0.1856, 0.4161], ["N", "2i", 0.187, 0.0778, 0.718], ["Cl", "2i", 0.3298, 0.7738, 0.1592]], "relaxed_in": "r²SCAN+rVV10", "starting_structure": "a measured one from the Crystallography Open Database"}, "ground_state": {"method": "r²SCAN+rVV10", "program": "dft", "energy_above_hull_meV_per_atom": 55, "magnetic_order": "none"}, "notes_on_the_results": {"notes": ["A check of the slopes at some points suggests that the interpolation makes the holes about 9% too heavy."], "on_the_method": {"known_error": "We have no test on crystals of molecules or on bands as narrow as its holes', whose masses depend strongly on the functional, and whose real carriers often hop as small polarons."}}, "run_times": {"this_property": ["r²SCAN+rVV10 single point with band energies, 6 runs (36 atoms, 36 k-points): from 7 s (bands at 1 k-point) to 20 s (bands at 320 k-points) on 16 vCPUs (AMD EPYC), summing to 86 s.", "BoltzTraP2, band interpolation and Boltzmann transport (36 atoms, 7 bands, 607 irreducible k-points): 9 s on 4 vCPUs (AMD EPYC).", "Together these used 24 vCPU-minutes."]}}